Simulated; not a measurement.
{"formula": "K2InNpCl6", "space_group": "C2/m", "property": "relaxed structure and formation energy", "method": {"name": "r²SCAN+U (U = 1 eV on Np)", "program": "dft", "known_error": "On 18 oxides and halides of Np and Pu in our tests, each left out of the fit of its elements' energies, it missed measured formation enthalpies by 0.04 eV per atom on average, but, partly against estimated enthalpies, it put some halides 0.05 to 0.27 too low."}, "notes": ["A learned potential took the relaxation's first steps, and DFT finished it. No distortion of lower symmetry was looked for, except any that an order of spins or orbitals brings, so the crystal may be unstable against one.", "The values with spin–orbit coupling rest on a further run, with no atom moved and the spins started along c. All the others leave it out.", "The hull is built from a list of measured and predicted phases of these elements, in the same method. Most of those were relaxed by a learned potential and then loosely by DFT, which in a few left the potential's cell as it was.", "The energies of the metals with a U, and of O₂, F₂ and Cl₂, each have a shift that is fitted to measured formation enthalpies.", "In our tests on halides, partly against estimated enthalpies, the method favoured trivalent Np too much, by up to 0.25 eV per atom, which bears on the energy above the hull.", "A label such as Cl1 counts that element's sites, in the structure's order.", "The formation energy is relative to bcc K, tetragonal In, Np's fitted energy and Cl₂'s fitted energy.", "Our list of phases has no other structure of this formula, so none was compared.", "The moments on neptunium are the spins alone, without the orbital moment, which opposes the spin and is usually as large or larger. The real moments on neptunium, and their order, may be quite different, or they may vanish.", "Neptunium has no stable isotope, so this crystal is radioactive.", "The formation energy isn't corrected for spin–orbit coupling.", "In our tests on NpO₂ and PuO₂, the gap in r²SCAN+U was 0.9 to 1.4 eV too narrow (against the measured gaps in McCleskey et al., J. Appl. Phys. 113, 013515, 2013).", "With spin–orbit coupling a gap in r²SCAN+U is usually too narrow, so it needn't be nearer the real one than the gap without.", "r²SCAN+U can choose the wrong magnetic order, or give one to a crystal that really has none."], "caution": "Some of these results are doubtful; see the notes after them.", "values": {"formation_energy_eV_per_atom": -2.029, "energy_above_hull_meV_per_atom": 74, "band_gap_eV": 2.67, "gap_is_direct": false, "least_direct_gap_eV": 2.71, "density_g_per_cm3": 3.11, "volume_Å3_per_atom": 34.34, "magnetic_order": "ferromagnetic", "kind_of_order_is_decided_in_this_method": false, "net_moment_μB_per_formula_unit": 4.0, "band_gap_with_spin_orbit_eV": 2.55, "dimensions_of_bonding": 3, "is_polar": false, "nearest_neighbours_Å": {"Np–Cl": 2.75, "In–Cl": 3.1, "K–Cl": 3.13}, "neighbours": {"K": "5 Cl (1 at 3.13, 2 at 3.18 and 2 at 3.25 Å) [distorted KCl₅ square pyramid]", "In": "6 Cl (4 at 3.10 and 2 at 3.22 Å) [InCl₆ octahedron, angles 81 to 99°]", "Np": "6 Cl (4 at 2.75 and 2 at 2.77 Å) [NpCl₆ octahedron]", "Cl1": "1 Np at 2.77 Å, 1 K at 3.13 Å and 1 In at 3.22 Å", "Cl2": "1 Np at 2.75 Å, 1 In at 3.10 Å and 2 K at 3.18 and 3.25 Å"}, "lowest_mixture_of_other_formulas": [{"formula": "K2NpCl5", "space_group": "Pnma", "share_of_atoms": 0.8, "formation_energy_eV_per_atom": -2.386, "structure_is_by_analogy": true}, {"formula": "InCl", "space_group": "P2_13", "share_of_atoms": 0.2, "formation_energy_eV_per_atom": -0.968, "structure_is_from": "the Materials Project"}], "energy_above_that_mixture_meV_per_atom": 74}, "structure": {"cell": {"a": 13.245, "b": 7.877, "c": 7.827, "beta": 122.74}, "sites": [["K", "4i", 0.2459, 0, 0.7132], ["In", "2a", 0, 0, 0], ["Np", "2d", 0, 0.5, 0.5], ["Cl", "4i", 0.2776, 0, 0.1396], ["Cl", "8j", 0.0808, 0.2547, 0.3525]], "relaxed_in": "r²SCAN+U (U = 1 eV on Np)", "before_relaxation": {"source": "a calculated one from the Alexandria database", "space_group": "C2/m", "cell": {"a": 13.602, "b": 7.98, "c": 7.812, "beta": 124.08}, "sites": [["K", "4i", 0.2499, 0, 0.7124], ["In", "2a", 0, 0, 0], ["Np", "2d", 0, 0.5, 0.5], ["Cl", "4i", 0.2772, 0, 0.1408], ["Cl", "8j", 0.079, 0.2623, 0.3506]]}}, "notes_on_the_results": {"notes": ["Through its 6 Cl, In shares corners with 6 Np. Through its 6 Cl, Np shares corners with 6 In. That count leaves out K.", "The magnetic order is undecided, since the lowest states are too close to rank with confidence. The spins lie 7.7 Å or more apart and hardly couple, so they would be paramagnetic at all but the lowest temperatures.", "The gap depends on the order: in r²SCAN+U and on the same k-points, another state, with opposed spins and no net moment, has a gap that is 0.11 eV wider.", "Occupations of the f shells' natural orbitals, out of 1 for each spin, with U = 1 eV on Np: Np, majority 1.00 × 4, 0.04, 0.03, 0.01 and minority 0.04 × 2, 0.03, 0.01 × 3, 0.00. These 5f orbitals are found without spin–orbit coupling, which would mix them, so the real states are combinations of them.", "The electrons with a U may settle in several states, and this is the lowest that a search found in this cell.", "The band gap is indirect, from the zone-boundary point k = (0, 0, 0.5) to the zone-boundary point k = (1, 0, 0). Both edges of the gap belong to the majority spin. The least direct gap within one spin lies at the zone-boundary point k = (0, 0, 0.5). Here k is in the reciprocal axes of the conventional cell."]}, "run_times": {"relaxation_and_ground_state": ["The learned potential PET-OMat, first guess at the structure, which DFT may not use (10 atoms): 11 s on 4 vCPUs (AMD EPYC).", "r²SCAN+U single point, 11 runs (spin-polarised): from 8 s (10 atoms, 16 k-points, light settings) to 42 s (10 atoms, 3×3×3 k-mesh) on 4 vCPUs, summing to 3.0 min.", "r²SCAN+U single point, 3 runs (20 atoms, spin-polarised, light settings): from 11 s (16 k-points) to 18 s (18 k-points) on 16 vCPUs, summing to 41 s.", "r²SCAN+U search for the lowest filling of the orbitals, 2 runs (10 atoms, spin-polarised, light settings): 8 s (8 k-points) and 42 s (2×2×2 k-mesh) on 4 vCPUs.", "r²SCAN+U relaxation, 4 runs (spin-polarised): from 64 s (10 atoms, 5×5×5 k-mesh, 2 steps) to 1.9 min (10 atoms, 128 k-points, 2 steps) on 16 vCPUs (Intel Xeon), summing to 5.7 min.", "r²SCAN+U single point with band energies, 2 runs (10 atoms, 128 k-points, spin-polarised): 15 s (bands at 29 k-points) and 35 s (bands at 75 k-points) on 16 vCPUs.", "r²SCAN+U single point with band energies (10 atoms, 24 k-points, bands at 11 k-points, spin-polarised): 15 s on 4 vCPUs (AMD EPYC).", "r²SCAN+U+SOC single point with band energies, 2 runs (10 atoms, 24 k-points): 56 s (bands at 11 k-points) and 3.8 min (with a search for the band edges over many further k-points) on 16 vCPUs (Intel Xeon).", "Together these used 3.5 vCPU-hours."]}}